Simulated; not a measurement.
{"formula": "BaCuSF", "space_group": "P4/nmm", "property": "the gap's shift by zero-point motion and by warming, and its slope", "method": {"name": "the gap with temperature, starting from the crystal as relaxed in r²SCAN", "program": "VASP 6.6.1; our DFT code; the learned potential PET-OMAD; the learned potential PET-MAD", "settings": {"functional": "r2SCAN"}, "run_in": "r²SCAN", "by_quantity": ["band gap: r²SCAN's gap plus its shift to 300 K, by r²SCAN's harmonic phonons, and in part a learned potential's expansion of a structure that it relaxed and DFT didn't", "slope of the gap with temperature, zero-point shift of the gap: r²SCAN's harmonic phonons, and in part a learned potential's expansion of a structure that it relaxed and DFT didn't"], "in_general": "Second-order perturbation theory (Allen, Heine and Cardona, non-adiabatic) shifts the ground state's band edges by PBEsol's or r²SCAN's harmonic phonons, corrected for long polar waves. Thermal expansion comes from a learned potential, which relaxes the crystal itself, and its effect from the ground state's method. Anharmonicity, spin–orbit coupling and excitons are omitted. PBE's zero-point shifts mostly lie within 25% of measured ones (Miglio and others, 2020), and slopes are usually too gentle. A run that names no functional takes r²SCAN where the tool allows that for the crystal, and otherwise PBEsol. In our tests on 15 crystals, r²SCAN's zero-point shifts were 40% over measured ones at the median. PBEsol's shifts are ABINIT's or Quantum ESPRESSO 7.5's, with our own pseudopotentials. r²SCAN's are VASP's, from displaced supercells. Our scripts join the sums and work out α, the expansion, supercells' force constants and, outside ABINIT, the longest waves."}, "caution": "Some of these results are doubtful; see the notes after them.", "values": {"zero-point_shift_of_the_gap_with_r²SCAN's_phonons_in_meV": -178, "shift_of_the_gap_at_300_K_from_the_static_crystal's_with_r²SCAN's_phonons_in_meV": -269, "change_of_the_gap_with_temperature_near_300_K_with_r²SCAN's_phonons_in_meV/K": -0.513, "change_of_the_gap_with_temperature_near_300_K_at_a_fixed_lattice_with_r²SCAN's_phonons_in_meV/K": -0.471, "zero-point_shift_of_the_gap_at_a_fixed_lattice_with_r²SCAN's_phonons_in_meV": -176, "shift_of_the_gap_at_300_K_at_a_fixed_lattice_with_r²SCAN's_phonons_in_meV": -258, "band_gap_at_300_K_with_r²SCAN's_phonons_in_eV": 1.59, "Fröhlich_coupling_α_of_the_more_strongly_coupled_carrier_with_r²SCAN's_phonons": 3.8}, "structure": {"origin_choice": 2, "cell": {"a": 4.092, "c": 9.071}, "sites": [["Ba", "2c", 0.25, 0.25, 0.3209], ["Cu", "2a", 0.75, 0.25, 0], ["S", "2c", 0.25, 0.25, 0.8568], ["F", "2b", 0.75, 0.25, 0.5]], "relaxed_in": "r²SCAN", "starting_structure": "a calculated one from the Materials Project"}, "notes_on_the_results": {"notes": ["The gap with temperature, by the non-adiabatic theory of Allen, Heine and Cardona in VASP, with r²SCAN's electrons and harmonic phonons in the ground state's own cell. Between the ground state's band edges this calculation has a gap of 1.87 eV.", "At a fixed lattice, zero-point motion moves the valence edge (at Γ) by +108 meV and the conduction edge (at Γ) by −68, and so the gap by −176. At 300 K these are +143, −115 and −258 meV.", "For comparison, the long-range field of polar phonons alone would bind a hole by 131 meV (α = 3.8, with ⟨√m⟩² = 2.1 electron masses), and an electron by 64 meV (α = 1.9, with ⟨√m⟩² = 0.54 electron masses). That is Fröhlich's αħω, with ε∞ = 5.1, ε₀ = 13.3 and a mean polar phonon of 33 meV. The Born charges and ε∞ are by perturbation theory in our DFT code, with r²SCAN.", "The phonons' mean energy is 20 meV. The atoms' root mean square displacements along one axis at 0 and 300 K are, in pm: F 6.4 and 10.6; S 5.4 and 10.1; Cu 6.0 and 15.3; Ba 3.7 and 9.1.", "The thermal expansion is by the quasi-harmonic approximation to first order, in the learned potential PET-OMAD, on a structure that the potential relaxed and DFT didn't. Put on the ground state's own cell, it changes the volume by +0.87% at 0 K and +2.72% at 300 K, by which temperature it has changed a by +0.96% and c by +0.77%. In r²SCAN that moves the gap by −2 and −11 meV, with a slope of −0.042 meV/K near 300 K. A second learned potential, PET-MAD, gives its own expansion, likewise of a structure that it relaxed, by which the gap in r²SCAN moves by +2 and +13 meV, with a slope of +0.025 meV/K. Such potentials' expansions are typically 10 to 20% off measurement, and they often err on which axis expands more.", "In all, the gap lies −178 meV from the static crystal's at 0 K, and −269 meV at 300 K. Near 300 K it changes by −0.513 meV/K: −0.471 by vibrations and −0.042 by expansion. With r²SCAN's static gap of 1.86 eV, that leaves 1.59 eV at 300 K.", "The phonons were calculated in one supercell, of 128 atoms and with one wave vector for its electrons, and interpolated to a mesh of 20×20×10, with a correction for longer polar waves. Halving that mesh moves the shifts at 0 and 300 K by 29 and 2 meV, and the slope by 0.16 meV/K, so they are rough. The sum's broadening, of 20 meV, makes the polar phonons' part of the slope a tenth or two too steep."], "on_the_method": {"caveats": ["The phonons were calculated in one supercell, of 128 atoms and with one wave vector for its electrons, and interpolated to a mesh of 20×20×10, with a correction for longer polar waves. Halving that mesh moves the shifts at 0 and 300 K by 29 and 2 meV, and the slope by 0.16 meV/K, so they are rough.", "A second learned potential, PET-MAD, gives its own expansion, likewise of a structure that it relaxed, by which the gap in r²SCAN moves by +2 and +13 meV, with a slope of +0.025 meV/K. Such potentials' expansions are typically 10 to 20% off measurement, and they often err on which axis expands more."]}}, "run_times": {"this_calculation": ["Our DFT code, r²SCAN single point, 8 runs (8 atoms): from 10 s to 19 s (both of those: 256 k-points) on 4 vCPUs (AMD EPYC), summing to 1.9 min.", "Our DFT code, r²SCAN DFPT permittivity and Born charges with their ground state (8 atoms, 100 k-points, further k-points of its own for the field's response): 39 s on 4 vCPUs (AMD EPYC).", "The learned potential PET-OMAD, relaxation, and quasi-harmonic phonons in supercells (8-atom unit cell): 1.8 min on 4 vCPUs (AMD EPYC).", "Our DFT code, r²SCAN single point with band energies, 7 runs (8 atoms, 64 k-points): from 7 s to 18 s (both of those: bands at 24 k-points) on 4 vCPUs (AMD EPYC), summing to 99 s.", "The learned potential PET-MAD, relaxation, and quasi-harmonic phonons in supercells (8-atom unit cell): 2.2 min on 4 vCPUs (AMD EPYC)."]}}